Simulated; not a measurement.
{"formula": "Mg2ZnN2", "space_group": "C2/m", "property": "Raman spectrum", "method": {"name": "harmonic modes at Γ, from force constants, Born charges and Raman tensors by perturbation theory in r²SCAN, with Placzek's formula for a powder's areas at 532 nm and 300 K, off resonance", "program": "The DFT code, with our own scripts for the modes, their symmetries and their areas", "known_error": "In our tests on 40 insulators, half of 110 measured Raman lines were met within 1.4%, and nine in ten within 7%; the line of largest area was the one that is measured strongest in 8 of 10 crystals (whose spectra we took from memory), and no efficiency was set against a measured one."}, "notes": ["Strongest means of largest area. Widths aren't calculated, and a narrow line may stand taller.", "Only a few kinds of bond are examined in naming a mode's motion, so it may also stretch others."], "caution": "Some of these results are doubtful; see the notes after them.", "structure": {"cell": {"a": 11.135, "b": 3.872, "c": 7.379, "beta": 123.53}, "sites": [["Mg", "4i", 0.0535, 0, 0.2299], ["Mg", "4i", 0.3368, 0, 0.999], ["Zn", "4i", 0.3595, 0, 0.3826], ["N", "4i", 0.18, 0, 0.0995], ["N", "4i", 0.476, 0, 0.6911]], "relaxed_in": "r²SCAN", "starting_structure": "a calculated one from the Alexandria database"}, "values": {"lines_allowed_by_symmetry": 15, "strongest_line_cm-1": 269, "strongest_line_percent_of_area": 40, "strongest_line_efficiency_1e-9_per_cm_per_sr": 650, "total_efficiency_1e-9_per_cm_per_sr": 1600, "lines": [{"frequency_cm-1": 107, "symmetry": "Bg", "area_percent_of_strongest": 1, "kinetic_energy_and_motion": "Zn 95%"}, {"frequency_cm-1": 132, "symmetry": "Ag", "area_percent_of_strongest": 9, "kinetic_energy_and_motion": "Zn 87%"}, {"frequency_cm-1": 192, "symmetry": "Ag", "area_percent_of_strongest": 5, "kinetic_energy_and_motion": "Mg 74%"}, {"frequency_cm-1": 202, "symmetry": "Ag", "area_percent_of_strongest": 3, "kinetic_energy_and_motion": "Zn 64%, N 19%, Mg 18%"}, {"frequency_cm-1": 214, "symmetry": "Bg", "area_percent_of_strongest": 2, "kinetic_energy_and_motion": "Mg 62%, N 34%"}, {"frequency_cm-1": 269, "symmetry": "Ag", "area_percent_of_strongest": 100, "kinetic_energy_and_motion": "Mg 91%"}, {"frequency_cm-1": 330, "symmetry": "Ag", "area_percent_of_strongest": 27, "kinetic_energy_and_motion": "Mg 63%, N 34%"}, {"frequency_cm-1": 355, "symmetry": "Bg", "area_percent_of_strongest": "<1", "kinetic_energy_and_motion": "Mg 65%, N 34%"}, {"frequency_cm-1": 360, "symmetry": "Ag", "area_percent_of_strongest": 31, "kinetic_energy_and_motion": "Mg 81%"}, {"frequency_cm-1": 413, "symmetry": "Ag", "area_percent_of_strongest": 4, "kinetic_energy_and_motion": "N 52%, Mg 48%"}, {"frequency_cm-1": 505, "symmetry": "Bg", "area_percent_of_strongest": 2, "kinetic_energy_and_motion": "N 65%, Mg 35%"}, {"frequency_cm-1": 533, "symmetry": "Ag", "area_percent_of_strongest": 11, "kinetic_energy_and_motion": "N 89%"}, {"frequency_cm-1": 560, "symmetry": "Ag", "area_percent_of_strongest": 39, "kinetic_energy_and_motion": "N 85%; stretches Zn–N"}, {"frequency_cm-1": 641, "symmetry": "Bg", "area_percent_of_strongest": 1, "kinetic_energy_and_motion": "N 65%, Mg 35%"}, {"frequency_cm-1": 686, "symmetry": "Ag", "area_percent_of_strongest": 15, "kinetic_energy_and_motion": "N 93%; stretches Zn–N"}], "optical_modes_by_where_symmetry_allows_them": {"Raman": "10Ag + 5Bg", "infrared": "4Au + 8Bu"}, "mean_electronic_permittivity": 5.31}, "ground_state": {"method": "r²SCAN", "program": "dft", "energy_above_hull_meV_per_atom": 67, "magnetic_order": "none"}, "notes_on_the_results": {"notes": ["In the vibration at 269 cm⁻¹, with the largest move of an atom taken as 0.1 Å, the first-order changes of length include 0.00 to +0.03 Å for Zn–N (1.90 to 2.18 Å long, and changing most at 1.94) and −0.12 to +0.02 Å for Mg–N (2.04 to 2.38 Å long, and changing most at 2.24).", "For the three strongest lines, the sites with at least 15% of the kinetic energy are: Mg2 (51%) and Mg1 (40%) in the Ag line at 269 cm⁻¹; N1 (84%) in the Ag line at 560 cm⁻¹; Mg2 (66%) in the Ag line at 360 cm⁻¹. An element's sites are numbered in the structure's order.", "With a least direct gap of only 1.07 eV in r²SCAN, the Raman strengths are rough, and in our test a gap of 1.2 eV gave ZnO the wrong strongest line. They grow fast as a gap narrows, so any error in the gap shows in them, and a laser of 2.33 eV that is near the real gap, or above it, gives other strengths, by resonance.", "A separate calculation of its harmonic spectrum, by frozen waves, found no imaginary mode at its own wavevectors.", "The remaining notes are on the crystal's structure and ground state.", "The crystal lies 67 meV per atom above another structure of this formula, one from our own calculations in space group I4/mmm.", "At its size, the gap in r²SCAN is typically 20 to 40% too narrow, by our tests, and can be under half the real one."]}, "run_times": {"this_property": ["r²SCAN DFPT Γ-point phonons, permittivity and Born charges with their ground state (10 atoms, 192 k-points, 720-point k-mesh for the density and further k-points of its own for the field's response): 69 s on 16 vCPUs (AMD EPYC).", "r²SCAN DFPT Raman tensors and χ⁽²⁾ with their ground state (10 atoms, 108 k-points, 1,568-point k-mesh for the density and further k-points of its own for the field's response): 9.5 min on 16 vCPUs (Intel Xeon).", "Together these used 2.8 vCPU-hours."]}}